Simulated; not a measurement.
{"formula": "ZnGaAl2", "space_group": "P4/mmm", "property": "electric field gradients and quadrupole couplings", "method": {"name": "r²SCAN", "program": "dft", "known_error": "In our tests on 74 crystals, 83 quadrupole couplings of various elements lay typically 10% from the measured ones, and within 25% four times in five, though small ones can be far off."}, "notes": ["The gradients are for atoms at rest. Vzz is the tensor's principal value of largest size. A coupling is the size of eQVzz/h, for the isotope's tabulated quadrupole moment Q (Stone, IAEA, INDC(NDS)-0833, 2021)."], "caution": "Some of these results are doubtful; see the notes after them.", "structure": {"cell": {"a": 2.856, "c": 7.772}, "sites": [["Zn", "1a", 0, 0, 0], ["Ga", "1b", 0, 0, 0.5], ["Al", "2h", 0.5, 0.5, 0.2412]], "relaxed_in": "r²SCAN", "starting_structure": "a calculated one from the Alexandria database"}, "values": {"sites": {"Zn": {"Vzz_1e21_V_per_m2": -1.31, "asymmetry": 0.0, "isotope": "67Zn", "quadrupole_coupling_size_MHz": 3.86, "highest_NQR_line_MHz": 1.16}, "Ga": {"Vzz_1e21_V_per_m2": -1.97, "asymmetry": 0.0, "isotope": "69Ga", "quadrupole_coupling_size_MHz": 8.13, "highest_NQR_line_MHz": 4.07}, "Al": {"Vzz_1e21_V_per_m2": 0.41, "asymmetry": 0.0, "Vzz_axis": "along c", "isotope": "27Al", "quadrupole_coupling_size_MHz": 1.45, "highest_NQR_line_MHz": 0.436}}}, "ground_state": {"method": "r²SCAN", "program": "dft", "energy_above_hull_meV_per_atom": 71, "magnetic_order": "none"}, "notes_on_the_results": {"notes": ["By Löwdin's projections, Al's p orbital along the axis of Vzz holds 0.81 electrons, and the two across it 0.75 each on average. These counts move charge from anions to cations, so they compare only between sites with like neighbours, and to about 0.03 electron. In our tests an imbalance of under 0.2 electron followed the gradient poorly.", "At Zn and Ga, a coarser mesh of k-points may change the gradient by up to a quarter, or by 0.04 × 10²¹ V/m² where it is small."]}, "run_times": {"this_property": ["r²SCAN single point with electric field gradients (4 atoms, 15,680 k-points): 14 s on 16 vCPUs (AMD EPYC).", "r²SCAN single point with electric field gradients (4 atoms, 6,174 k-points): 23 s on 4 vCPUs (AMD EPYC).", "r²SCAN single point (4 atoms, 3,380 k-points): 16 s on 4 vCPUs (AMD EPYC).", "Together these used 6.3 vCPU-minutes."]}}